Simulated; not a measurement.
{"formula": "SrCu2Ge", "space_group": "P6_3/mmc", "property": "plasma frequency and Fermi velocity", "method": {"name": "r²SCAN", "program": "The DFT code and BoltzTraP2 26.3.1", "known_error": "In our tests on 28 metals, its plasma frequencies missed the measured ones by 13% in the median and were mostly too high, most of all in the magnets Fe and FeSn, at 1.7 and 2.6 times the measured."}, "notes": ["BoltzTraP2 interpolated the bands from 12150 irreducible k-points. The sums over the Fermi surface are at 300 K, without spin–orbit coupling. The plasma frequency is Drude's, unscreened. All electrons are taken to have one mean free path λ, which isn't calculated. Correlations that make electrons heavier are left out."], "structure": {"cell": {"a": 4.209, "c": 10.588}, "sites": [["Sr", "2c", "1/3", "2/3", 0.25], ["Cu", "4f", "1/3", "2/3", 0.5383], ["Ge", "2a", 0, 0, 0]], "relaxed_in": "r²SCAN", "starting_structure": "a calculated one from the Alexandria database"}, "values": {"plasma_frequency_eV": 4.83, "rms_fermi_velocity_1e5_m_per_s": 7.42, "resistivity_times_mean_free_path_1e-16_ohm_m2": 16.7, "lowest_plasma_frequency_eV": 3.15, "highest_plasma_frequency_eV": 5.48, "resistivity_times_mean_free_path_along_best_axis_1e-16_ohm_m2": 13.7, "resistivity_times_mean_free_path_along_worst_axis_1e-16_ohm_m2": 29.8}, "ground_state": {"method": "r²SCAN", "program": "dft", "energy_above_hull_meV_per_atom": 66, "magnetic_order": "none"}, "notes_on_the_results": {"notes": ["The plasma frequency is 5.48 eV in the ab plane and 3.15 along c, with a root mean square of 4.83. On their own k-mesh, these sums have 0.33 states per eV and atom at the Fermi level.", "The resistivity times λ is 13.7 × 10⁻¹⁶ Ω m² in the ab plane and 29.8 along c, with a harmonic mean of 16.7."]}, "run_times": {"this_property": ["r²SCAN single point with band energies, 2 runs (8 atoms, 400 k-points): 17 s (bands at 48 k-points) and 26 s (bands at 120 k-points) on 4 vCPUs (Intel Xeon).", "r²SCAN single point with band energies, 23 runs (8 atoms, 400 k-points): from 15 s (bands at 260 k-points) to 50 s (bands at 1,350 k-points) on 16 vCPUs (Intel Xeon), summing to 9.9 min.", "BoltzTraP2, band interpolation and Boltzmann transport, 5 runs (8 atoms, 6 bands): from 10 s (260 irreducible k-points) to 30 s (1,760 irreducible k-points) on 4 vCPUs (AMD EPYC), summing to 76 s.", "BoltzTraP2, band interpolation and Boltzmann transport, 2 runs (8 atoms, 6 bands): 2.6 min (4,433 irreducible k-points) and 18 min (12,150 irreducible k-points) on 32 vCPUs (AMD EPYC).", "Together these used 14 vCPU-hours."]}}